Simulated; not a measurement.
{"formula": "Sc3PTe2", "space_group": "C2/m", "property": "plasma frequency and Fermi velocity", "method": {"name": "r²SCAN", "program": "The DFT code and BoltzTraP2 26.3.1", "known_error": "In our tests on 28 metals, its plasma frequencies missed the measured ones by 13% in the median and were mostly too high, most of all in the magnets Fe and FeSn, at 1.7 and 2.6 times the measured."}, "notes": ["BoltzTraP2 interpolated the bands from 595 irreducible k-points. The sums over the Fermi surface are at 300 K, without spin–orbit coupling. The plasma frequency is Drude's, unscreened. All electrons are taken to have one mean free path λ, which isn't calculated. Correlations that make electrons heavier are left out."], "structure": {"cell": {"a": 6.939, "b": 11.994, "c": 7.068, "beta": 109.16}, "sites": [["Sc", "4i", 0.2934, 0, 0.79], ["Sc", "8j", 0.2457, 0.3184, 0.7852], ["P", "4g", 0, 0.3322, 0], ["Te", "2a", 0, 0, 0], ["Te", "2d", 0, 0.5, 0.5], ["Te", "4h", 0, 0.1588, 0.5]], "relaxed_in": "r²SCAN", "starting_structure": "a calculated one from the Alexandria database"}, "values": {"plasma_frequency_eV": 2.93, "rms_fermi_velocity_1e5_m_per_s": 3.62, "resistivity_times_mean_free_path_1e-16_ohm_m2": 21.6, "lowest_plasma_frequency_eV": 2.07, "highest_plasma_frequency_eV": 3.35, "resistivity_times_mean_free_path_along_best_axis_1e-16_ohm_m2": 16.7, "resistivity_times_mean_free_path_along_worst_axis_1e-16_ohm_m2": 40.4}, "ground_state": {"method": "r²SCAN", "program": "dft", "energy_above_hull_meV_per_atom": 36, "magnetic_order": "none"}, "notes_on_the_results": {"notes": ["The plasma frequency is 3.35 eV along b, 3.21 at 7° from a and 2.07 at 7° from the normal to the ab plane, with a root mean square of 2.93. On their own k-mesh, these sums have 0.58 states per eV and atom at the Fermi level.", "The resistivity times λ is 16.7 × 10⁻¹⁶ Ω m² along b, 18.5 at 6° from a and 40.4 at 6° from the normal to the ab plane, with a harmonic mean of 21.6."]}, "run_times": {"this_property": ["r²SCAN single point with band energies, 5 runs (12 atoms, 180 k-points): from 12 s (bands at 84 k-points) to 32 s (bands at 595 k-points) on 16 vCPUs (AMD EPYC), summing to 1.8 min.", "BoltzTraP2, band interpolation and Boltzmann transport, 3 runs (12 atoms): from 3 s (4 bands, 84 irreducible k-points) to 5 s (5 bands, 595 irreducible k-points) on 4 vCPUs (AMD EPYC), summing to 11 s.", "Together these used 30 vCPU-minutes."]}}